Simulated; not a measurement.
{"formula": "Ni8GeAs2", "space_group": "C2/m", "property": "Bader charges", "method": {"name": "r²SCAN, with Bader's analysis of the density", "program": "our DFT code", "known_error": "In our tests on over 100 crystals, our DFT code's and VASP's mean charges of an element differed by 0.01 e in the median, and by about 0.3 e at most, in perchlorates, where our DFT code's match a calculation with all the electrons."}, "notes": ["Sites are numbered by element in the order of the structure's list, and are given only where an element's atoms differ by 0.05 e or more.", "A Bader charge is not an oxidation state: in a salt it's usually smaller, and in an alloy it also counts how the atoms share the space.", "Our own script averages the atoms' charges, and gives any maximum of the density on a bond between two like atoms of a non-metal or metalloid to those atoms.", "Electrons between the atoms, as in an electride, count as an atom's unless the density has a maximum there."], "values": {"mean_charges_e": {"Ni": 0.04, "Ge": 0.15, "As": -0.23}, "charges_of_unlike_sites_e": {"Ni1": 0.0, "Ni2": 0.03, "Ni3": 0.14, "Ni4": -0.02}, "mean_basin_volumes_Å3": {"Ni": 10.8, "Ge": 13.0, "As": 14.0}}, "structure": {"cell": {"a": 13.054, "b": 3.701, "c": 5.728, "beta": 112.93}, "sites": [["Ni", "4i", 0.0891, 0, 0.4553], ["Ni", "4i", 0.1724, 0, 0.9344], ["Ni", "4i", 0.3288, 0, 0.7464], ["Ni", "4i", 0.469, 0, 0.2347], ["Ge", "2a", 0, 0, 0], ["As", "4i", 0.3123, 0, 0.3265]], "relaxed_in": "r²SCAN", "starting_structure": "a calculated one from the Alexandria database"}, "ground_state": {"method": "r²SCAN", "program": "our DFT code", "energy_above_hull_meV_per_atom": 39, "magnetic_order": "none"}, "run_times": {"this_property": ["Our DFT code, r²SCAN single point with Bader charges (11 atoms, 800 k-points): 30 s on 16 vCPUs (AMD EPYC)."]}}